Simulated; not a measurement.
{"formula": "InCl", "space_group": "P2_13", "property": "the gap, split-off energies, and Rashba and valley splittings of an insulator", "method": {"name": "a study of the band edges with spin–orbit coupling, starting from the crystal as relaxed in r²SCAN+rVV10", "program": "dft", "settings": {"functional": "r2SCAN"}, "run_in": "r²SCAN with spin–orbit coupling", "as_run": ["The DFT code calculated the crystal again in r²SCAN with spin–orbit coupling, self-consistently and with no atom moved."], "in_general": "The DFT code finds the band edges self-consistently with spin–orbit coupling, on the ground state's structure. A Rashba or other linear coefficient is half the slope at which the spins' branches part, from where time reversal joins them. In r²SCAN, split-off energies lie typically 5% under the measurements in Carrier and Wei (arXiv:cond-mat/0403409). One giant Rashba splitting matches Sakano's photoemission (arXiv:1205.3005). The gaps are too narrow. The DFT code gives the levels and spins. Our own scripts take their differences and slopes, and take the crystal field out of a split-off energy by Hopfield's model."}, "notes": ["The DFT code calculated the crystal again in r²SCAN with spin–orbit coupling, self-consistently and with no atom moved."], "structure": {"cell": {"a": 12.148}, "sites": [["In", "4a", 0.0337, 0.0337, 0.0337], ["In", "4a", 0.4642, 0.4642, 0.4642], ["In", "12b", 0.0318, 0.7488, 0.7832], ["In", "12b", 0.0287, 0.7517, 0.285], ["Cl", "4a", 0.2068, 0.2068, 0.2068], ["Cl", "4a", 0.8025, 0.8025, 0.8025], ["Cl", "12b", -0.0055, 0.3041, 0.9433], ["Cl", "12b", 0.0156, 0.3054, 0.4393]], "relaxed_in": "r²SCAN+rVV10", "starting_structure": "a measured one from the Crystallography Open Database"}, "values": {"band_gap_with_spin–orbit_coupling_in_r²SCAN_in_eV": 2.25, "split-off_energy_of_the_valence_edge_in_r²SCAN_in_eV": null, "spin_splitting_at_the_valence_edge_in_r²SCAN_in_meV": 2, "linear_coefficient_of_the_valence_edge's_spin_splitting_in_r²SCAN_in_eV_Å": null, "share_of_Rashba's_pattern_in_the_valence_edge's_spins_in_r²SCAN_in_%": null, "share_of_the_valence_edge's_spins_on_one_axis_in_r²SCAN_in_%": null, "overall_share_of_the_valence_edge's_spins_on_one_axis_in_r²SCAN_in_%": null, "split-off_energy_of_the_conduction_edge_in_r²SCAN_in_eV": null, "spin_splitting_at_the_conduction_edge_in_r²SCAN_in_meV": 13, "linear_coefficient_of_the_conduction_edge's_spin_splitting_in_r²SCAN_in_eV_Å": null, "share_of_Rashba's_pattern_in_the_conduction_edge's_spins_in_r²SCAN_in_%": null, "share_of_the_conduction_edge's_spins_on_one_axis_in_r²SCAN_in_%": null, "overall_share_of_the_conduction_edge's_spins_on_one_axis_in_r²SCAN_in_%": null, "valley_splitting_of_the_valence_edge_in_r²SCAN_in_meV": 0}, "notes_on_the_results": {"notes": ["Band gap with the coupling: 2.25 eV, indirect, from a point near k = (0.25, 0.17, 0) to a point near k = (0.29, 0, 0), against 2.28 eV without it. At the conduction edge's k-point the direct gap is only 16 meV wider. Here k is in the reciprocal axes of the conventional cell.", "Without the coupling, neither edge is a threefold level that lies clear of the other bands, so no split-off energy is given.", "Spins at the valence edge: the band's two branches lie 1.9 meV apart. The edge lies 0.155 Å⁻¹ from Γ, where time reversal makes them meet, and 66 meV higher than the band there. That is more than the splitting, so the edge has been moved by something else, and no linear coefficient describes it. Close to Γ the band's branches part by 2αk, with α of 0.09 eV Å in every direction, which doesn't count as the edge's.", "Spins at the conduction edge: the band's two branches lie 13 meV apart. The edge lies 0.108 Å⁻¹ from X, where time reversal makes them meet, and 71 meV lower than the band there. That is more than the splitting, so the edge has been moved by something else, and no linear coefficient describes it. Close to X the band's branches part by 2αk, with α of 0.65 eV Å along [1 0 0] and next to nothing across it, which doesn't count as the edge's."]}, "run_times": {"this_calculation": ["r²SCAN single point (64 atoms, 2×2×2 k-mesh): 78 s on 4 vCPUs (Intel Xeon).", "r²SCAN single point (64 atoms, 3×3×3 k-mesh): 17 s on 16 vCPUs (AMD EPYC).", "r²SCAN single point with band energies, 4 runs (64 atoms, 2×2×2 k-mesh): from 26 s (bands at 7 k-points) to 79 s (bands at 28 k-points) on 16 vCPUs (AMD EPYC), summing to 3.4 min.", "r²SCAN+SOC single point with band energies (64 atoms, 2×2×2 k-mesh, with a search for the band edges over many further k-points): 7.5 min on 16 vCPUs (AMD EPYC).", "Together these used 3.1 vCPU-hours."]}}